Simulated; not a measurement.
{"formula": "ScMnCoGe2", "space_group": "I-4m2", "property": "orbital make-up of the electronic states", "method": {"name": "r²SCAN, with Löwdin's projections of the states", "program": "our DFT code", "known_error": "In our tests on 61 crystals, our DFT code and VASP agreed within 0.05 eV on a centre and 1 point on a share nine times in ten, but another choice of orbitals often changes a share by 10 to 60% of itself, and typically moves a centre by 0.1 eV, or by 0.3 for an early metal's d and 0.7 for a metal's p."}, "notes": ["Our DFT code projects the states on free atoms' orbitals, made orthogonal by Löwdin's method, and our own script averages over energy, so counts and shares are approximate.", "A shell's centre is the mean energy of the middle 80% of its filled states, over all its element's atoms, and its marks are the means around their 10% and 90% points. Its count includes its share of the bonds, so a formally empty shell has one too.", "Energies are from the Fermi level, and states are counted down to −12 eV, or −17 for Sc 3d, Ge 4s and Ge 4p. A shell may have gaps between its marks, so its centre is a mean and needn't be a level. Weight in a distant band can pull a mark far out, and the centre too.", "Densities of states are of both spins, and are converged to about 5%, except beside narrow peaks and in dips. Those at the Fermi level are averaged over about 0.1 eV, so beside a steep edge they take in its tail.", "The rest of the states lies in shells that aren't named, such as most elements' outer s, or in no orbital, as between the atoms. Most metals' empty p shells aren't projected on, so their neighbours' counts and shares take in part of that weight.", "The d shell of Sc is wide enough to take in part of the neighbours' states, so its weight in the filled states and at the Fermi level can be too high.", "The remaining notes are on the crystal's structure and ground state.", "r²SCAN puts the magnetic metals Cr, Fe and Co too low in energy beside many of their compounds, so one that has been made can seem unstable, most of all where that element is among its competing phases.", "r²SCAN can give a metal moments that are too large, or that the real one lacks, and can choose the wrong order."], "values": {"filled_shells": {"Sc 3d": {"electrons_per_atom": 1.9, "centre_eV": -2.02, "lower_mark_eV": -6.7, "upper_mark_eV": -0.2}, "Mn 3d": {"electrons_per_atom": 5.8, "centre_eV": -2.75, "lower_mark_eV": -4.5, "upper_mark_eV": -0.9}, "Co 3d": {"electrons_per_atom": 7.9, "centre_eV": -1.93, "lower_mark_eV": -3.7, "upper_mark_eV": -0.5}, "Ge 4s": {"electrons_per_atom": 1.4, "centre_eV": -9.58, "lower_mark_eV": -11.4, "upper_mark_eV": -5.2}, "Ge 4p": {"electrons_per_atom": 3.3, "centre_eV": -3.65, "lower_mark_eV": -6.7, "upper_mark_eV": -1.2}}, "states_at_the_fermi_level_per_eV_per_atom": 0.57, "mean_states_per_eV_per_atom_in_ranges_from_the_fermi_level": {"−1.5 to 0 eV": 0.74, "−0.3 to 0 eV": 0.84, "0 to 0.3 eV": 0.42, "0 to 1.5 eV": 0.59}, "shares_at_the_fermi_level_percent": {"Co 3d": 36, "Sc 3d": 22, "Mn 3d": 20, "Ge 4p": 16, "Ge 4s": 1, "the rest": 5}, "states_at_the_fermi_level_per_eV_per_atom_of_its_element": {"Sc 3d": 0.61, "Mn 3d": 0.57, "Co 3d": 1.02, "Ge 4s": 0.02, "Ge 4p": 0.23}}, "structure": {"cell": {"a": 3.815, "c": 10.616}, "sites": [["Sc", "2a", 0, 0, 0], ["Mn", "2c", 0, 0.5, 0.25], ["Co", "2d", 0, 0.5, 0.75], ["Ge", "4e", 0, 0, 0.3868]], "relaxed_in": "r²SCAN", "starting_structure": "a calculated one from the Alexandria database"}, "ground_state": {"method": "r²SCAN", "program": "our DFT code", "energy_above_hull_meV_per_atom": 55, "magnetic_order": "ferromagnetic"}, "notes_on_the_results": {"notes": ["Within 1.5 eV of the Fermi level the density of states, per eV and atom and averaged over about 0.1 eV, is highest (1.06) at −1.00 eV. Within 1.5 eV of the Fermi level it is lowest (0.30) at +0.40 eV."]}, "run_times": {"this_property": ["Our DFT code, r²SCAN single point with density of states (5 atoms, 10×10×10 k-mesh, 18×18×18 k-mesh for the density of states, spin-polarised): 36 s on 16 vCPUs (AMD EPYC)."]}}